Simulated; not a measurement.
{"formula": "PtAuIn2", "space_group": "P-3m1", "property": "relaxed structure and formation energy", "method": {"name": "r²SCAN", "program": "dft", "known_error": "On alloys and other crystals with few anions or none in our tests, it missed measured formation enthalpies by 0.05 eV per atom and volumes by 1.5% on average. Its competing phases and elements may have used one too. Put on one zero, their energies agreed within 0.13 meV per atom in nine of ten, but about one magnetic run in fifty ended in another state."}, "notes": ["A learned potential took the relaxation's first steps, and DFT finished it. No distortion of lower symmetry was looked for, except any that an order of spins or orbitals brings, so the crystal may be unstable against one.", "The values with spin–orbit coupling rest on a further run, with no atom moved. All the others leave it out.", "The hull is built from a list of measured and predicted phases of these elements, in the same method. Most of those were relaxed by a learned potential and then loosely by DFT, which in a few left the potential's cell as it was.", "In our tests the cohesive energies of 22 transition metals missed by 0.4 eV per atom on average, and a compound carries its elements' errors in proportion.", "The states at the Fermi level are averaged over about 0.1 eV.", "The formation energy is relative to fcc Pt, fcc Au and tetragonal In.", "Our list of phases has no other structure of this formula, so none was compared."], "values": {"formation_energy_eV_per_atom": -0.473, "energy_above_hull_meV_per_atom": 0, "cohesive_energy_eV_per_atom": 3.95, "band_gap_eV": 0.0, "states_at_fermi_level_per_eV_per_atom": 0.36, "unenhanced_sommerfeld_coefficient_mJ_per_K2_per_mol_of_atoms": 0.85, "density_g_per_cm3": 12.07, "volume_Å3_per_atom": 21.38, "magnetic_order": "none", "formation_energy_with_spin_orbit_eV_per_atom": -0.465, "band_gap_with_spin_orbit_eV": 0.0, "states_at_fermi_level_with_spin_orbit_per_eV_per_atom": 0.37, "dimensions_of_bonding": 3, "is_polar": false, "nearest_neighbours_Å": {"Pt–Au": 2.74, "Pt–In": 2.76}, "neighbours": {"Pt": "2 Au at 2.74 Å and 6 In at 2.76 Å", "Au": "2 Pt at 2.74 Å and 6 In at 2.87 Å", "In": "3 Pt at 2.76 Å, 3 Au at 2.87 Å and 3 In at 3.51 Å"}, "lowest_mixture_of_other_formulas": [{"formula": "PtIn2", "space_group": "Fm-3m", "share_of_atoms": 0.75, "formation_energy_eV_per_atom": -0.608, "structure_is_from": "the Materials Project"}, {"formula": "Au", "share_of_atoms": 0.25}], "energy_above_that_mixture_meV_per_atom": -17}, "structure": {"cell": {"a": 4.249, "c": 5.471}, "sites": [["Pt", "1a", 0, 0, 0], ["Au", "1b", 0, 0, 0.5], ["In", "2d", "1/3", "2/3", 0.2293]], "relaxed_in": "r²SCAN", "before_relaxation": {"source": "a guess, made by putting other elements into another crystal's structure, and relaxing or resizing it with learned potentials", "space_group": "P-3m1", "cell": {"a": 4.231, "c": 5.53}, "sites": [["Pt", "1a", 0, 0, 0], ["Au", "1b", 0, 0, 0.5], ["In", "2d", "1/3", "2/3", 0.2281]]}}, "notes_on_the_results": {"notes": ["The relaxed crystal is itself among the listed phases, one built by analogy with a form of PdAuSn₂.", "No lower state came from starting with parallel or opposed spins."]}, "run_times": {"relaxation_and_ground_state": ["The learned potential PET-MAD, first guess at the structure, which DFT may not use (4 atoms): 10 s on 4 vCPUs (AMD EPYC).", "r²SCAN single point, 8 runs: from 8 s (4 atoms, 144 k-points, spin-polarised) to 14 s (8 atoms, 243 k-points, spin-polarised, light settings) on 4 vCPUs (AMD EPYC), summing to 75 s.", "r²SCAN single point, 2 runs (8 atoms, spin-polarised, light settings): 10 s (224 k-points) and 11 s (256 k-points) on 16 vCPUs (AMD EPYC).", "r²SCAN relaxation (4 atoms, 525 k-points, 5 steps): 13 s on 4 vCPUs (AMD EPYC).", "r²SCAN relaxation (4 atoms, 2,916 k-points, 5 steps): 16 s on 16 vCPUs (AMD EPYC).", "r²SCAN single point with band energies (4 atoms, 486 k-points, bands at 304 k-points): 18 s on 4 vCPUs (AMD EPYC).", "r²SCAN single point with density of states (4 atoms, 2,112 k-points): 22 s on 4 vCPUs (AMD EPYC).", "r²SCAN+SOC single point with density of states (4 atoms, 2,112 k-points): 14 s on 16 vCPUs (AMD EPYC).", "Together these used 23 vCPU-minutes."]}}